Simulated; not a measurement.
{"formula": "CaSnSeS", "space_group": "Pmm2", "property": "band gap under pressure", "method": {"name": "r²SCAN+rVV10, from cells of slightly less and more volume with the shape and atoms relaxed, at 0 K", "program": "dft", "known_error": "In our tests of r²SCAN on nine mostly stiff crystals without moments, the gap's dE/d ln V was on average 1.0 eV from the measured one and its dE/dP 7 meV per GPa, though a soft crystal's error per GPa can be many times that."}, "notes": ["The remaining notes are on the crystal's structure and ground state.", "With spin–orbit coupling a gap in r²SCAN+rVV10 is usually too narrow, so it needn't be nearer the real one than the gap without."], "caution": "Some of these results are doubtful; see the notes after them.", "structure": {"cell": {"a": 4.124, "b": 5.866, "c": 4.182}, "sites": [["Ca", "1a", 0, 0, 0], ["Sn", "1d", 0.5, 0.5, 0.4677], ["Se", "1c", 0.5, 0, 0.497], ["S", "1b", 0, 0.5, 0.033]], "relaxed_in": "r²SCAN+rVV10", "starting_structure": "a calculated one from the Alexandria database"}, "values": {"gap_slope_with_pressure_meV_per_GPa": -106, "gap_slope_with_log_volume_eV": 5.15, "least_direct_gap_slope_with_log_volume_eV": 7.38, "hydrostatic_bulk_modulus_GPa": 48.4}, "ground_state": {"method": "r²SCAN+rVV10", "program": "dft", "energy_above_hull_meV_per_atom": 82, "band_gap_eV": 0.1, "band_gap_with_spin_orbit_eV": 0.0, "magnetic_order": "none"}, "notes_on_the_results": {"notes": ["With 1% less and more volume (steps of 0.01 in ln V), and the shape and atoms relaxed, the pressure changes by +0.50 and −0.47 GPa, which is a bulk modulus of 48.4 GPa. Each 1% of volume changes a by 0.25%, b by 0.30% and c by 0.45%.", "The r²SCAN+rVV10 gap changes by −53 meV when squeezed and by +50 meV when stretched, so dE/d ln V is 5.15 eV and dE/dP is −106.3 meV per GPa.", "The least direct gap changes by −73 meV when squeezed and by +74 meV when stretched, so its dE/d ln V is 7.38 eV and its dE/dP is −152.3 meV per GPa.", "Spin–orbit coupling closes the gap in r²SCAN+rVV10, so these values, which leave it out, may be far off.", "The remaining notes are on the crystal's structure and ground state.", "In r²SCAN+rVV10, a gap as narrow as this crystal's is often half the real one, or less."]}, "run_times": {"this_property": ["r²SCAN+rVV10 relaxation in a fixed cell, 6 runs (4 atoms, 392 k-points): from 12 s (1 step) to 21 s (3 steps) on 4 vCPUs (AMD EPYC), summing to 96 s.", "r²SCAN+rVV10 single point with band energies, 3 runs (4 atoms, 216 k-points, bands at 223 k-points): 16 s each on 4 vCPUs (AMD EPYC), summing to 48 s.", "Together these used 9.6 vCPU-minutes."]}}